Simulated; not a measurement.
{"formula": "C10H15AuClOP", "space_group": "P-1", "property": "electric field gradients and quadrupole couplings", "method": {"name": "r²SCAN+rVV10", "program": "dft", "known_error": "These runs use's own PAW data, which differ from the ground state's."}, "notes": ["The gradients are for atoms at rest. Vzz is the tensor's principal value of largest size. A coupling is the size of eQVzz/h, for the isotope's tabulated quadrupole moment Q (Stone, IAEA, INDC(NDS)-0833, 2021). A site's number counts its element's sites in the structure's order.", "Spin–orbit coupling is left out, which can move the gradients at and beside Au. In our tests it moved some heavy elements' by next to nothing, and Bi's in Bi₂Se₃ by over half.", "Our tests had no ²H. Where water or a CH₃, NH₃ or NH₄ group turns, a measured coupling is an average, and can be far smaller.", "The remaining notes are on the crystal's structure and ground state.", "In a crystal of molecules, the gap in r²SCAN+rVV10 was typically 35 to 45% narrower than by G₀W₀ in our tests."], "caution": "Some of these results are doubtful; see the notes after them.", "values": {"sites": {"Au": {"Vzz_1e21_V_per_m2": -53.8, "asymmetry": 0.15, "Vzz_axis": "along its bonds to Cl and P", "isotope": "197Au", "quadrupole_coupling_size_MHz": 711, "highest_NQR_line_MHz": 357}, "H1": {"Vzz_1e21_V_per_m2": 2.71, "asymmetry": 0.06, "isotope": "2H", "quadrupole_coupling_size_MHz": 0.187, "highest_NQR_line_MHz": 0.143}, "H2": {"Vzz_1e21_V_per_m2": 2.68, "asymmetry": 0.03, "isotope": "2H", "quadrupole_coupling_size_MHz": 0.185, "highest_NQR_line_MHz": 0.14}, "H3": {"Vzz_1e21_V_per_m2": 2.66, "asymmetry": 0.04, "isotope": "2H", "quadrupole_coupling_size_MHz": 0.184, "highest_NQR_line_MHz": 0.139}, "H4": {"Vzz_1e21_V_per_m2": 2.75, "asymmetry": 0.06, "isotope": "2H", "quadrupole_coupling_size_MHz": 0.19, "highest_NQR_line_MHz": 0.145}, "H5": {"Vzz_1e21_V_per_m2": 3.05, "asymmetry": 0.12, "isotope": "2H", "quadrupole_coupling_size_MHz": 0.211, "highest_NQR_line_MHz": 0.164}, "H6": {"Vzz_1e21_V_per_m2": 2.67, "asymmetry": 0.03, "isotope": "2H", "quadrupole_coupling_size_MHz": 0.185, "highest_NQR_line_MHz": 0.14}, "H7": {"Vzz_1e21_V_per_m2": 2.65, "asymmetry": 0.04, "isotope": "2H", "quadrupole_coupling_size_MHz": 0.183, "highest_NQR_line_MHz": 0.139}, "H8": {"Vzz_1e21_V_per_m2": 2.66, "asymmetry": 0.03, "isotope": "2H", "quadrupole_coupling_size_MHz": 0.184, "highest_NQR_line_MHz": 0.139}, "H9": {"Vzz_1e21_V_per_m2": 2.72, "asymmetry": 0.05, "isotope": "2H", "quadrupole_coupling_size_MHz": 0.188, "highest_NQR_line_MHz": 0.143}, "H10": {"Vzz_1e21_V_per_m2": 2.64, "asymmetry": 0.03, "isotope": "2H", "quadrupole_coupling_size_MHz": 0.183, "highest_NQR_line_MHz": 0.139}, "H11": {"Vzz_1e21_V_per_m2": 2.65, "asymmetry": 0.04, "isotope": "2H", "quadrupole_coupling_size_MHz": 0.183, "highest_NQR_line_MHz": 0.139}, "H12": {"Vzz_1e21_V_per_m2": 2.68, "asymmetry": 0.03, "isotope": "2H", "quadrupole_coupling_size_MHz": 0.185, "highest_NQR_line_MHz": 0.14}, "H13": {"Vzz_1e21_V_per_m2": 2.68, "asymmetry": 0.03, "isotope": "2H", "quadrupole_coupling_size_MHz": 0.185, "highest_NQR_line_MHz": 0.14}, "H14": {"Vzz_1e21_V_per_m2": 2.68, "asymmetry": 0.07, "isotope": "2H", "quadrupole_coupling_size_MHz": 0.185, "highest_NQR_line_MHz": 0.142}, "H15": {"Vzz_1e21_V_per_m2": 2.74, "asymmetry": 0.05, "isotope": "2H", "quadrupole_coupling_size_MHz": 0.19, "highest_NQR_line_MHz": 0.144}, "C1": {"Vzz_1e21_V_per_m2": 3.28, "asymmetry": 0.13}, "C2": {"Vzz_1e21_V_per_m2": 3.38, "asymmetry": 0.07}, "C3": {"Vzz_1e21_V_per_m2": 2.26, "asymmetry": 0.65}, "C4": {"Vzz_1e21_V_per_m2": 0.9, "asymmetry": 0.15}, "C5": {"Vzz_1e21_V_per_m2": 0.99, "asymmetry": 0.23}, "C6": {"Vzz_1e21_V_per_m2": 3.64, "asymmetry": 0.05}, "C7": {"Vzz_1e21_V_per_m2": 0.69, "asymmetry": 0.07}, "C8": {"Vzz_1e21_V_per_m2": 3.26, "asymmetry": 0.13}, "C9": {"Vzz_1e21_V_per_m2": 3.24, "asymmetry": 0.12}, "C10": {"Vzz_1e21_V_per_m2": 0.92, "asymmetry": 0.17}, "P": {"Vzz_1e21_V_per_m2": 7.92, "asymmetry": 0.58}, "O": {"Vzz_1e21_V_per_m2": 12.2, "asymmetry": 0.93, "isotope": "17O", "quadrupole_coupling_size_MHz": 7.55, "highest_NQR_line_MHz": 2.02}, "Cl": {"Vzz_1e21_V_per_m2": 12.6, "asymmetry": 0.45, "isotope": "35Cl", "quadrupole_coupling_size_MHz": 24.9, "highest_NQR_line_MHz": 12.8}}}, "structure": {"cell": {"a": 6.242, "b": 9.772, "c": 9.784, "alpha": 94.86, "beta": 91.6, "gamma": 105.41}, "sites": [["Au", "2i", 0.2142, 0.0369, 0.1288], ["H", "2i", 0.0422, 0.7677, 0.253], ["H", "2i", 0.0004, 0.4827, 0.2996], ["H", "2i", 0.0451, 0.3938, 0.049], ["H", "2i", 0.119, 0.7483, 0.4993], ["H", "2i", 0.206, 0.8195, 0.842], ["H", "2i", 0.2104, 0.4885, 0.4277], ["H", "2i", 0.2649, 0.6067, 0.2979], ["H", "2i", 0.2864, 0.3399, 0.0067], ["H", "2i", 0.2888, 0.1573, 0.8205], ["H", "2i", 0.3063, 0.5221, 0.0555], ["H", "2i", 0.3975, 0.4728, 0.7652], ["H", "2i", 0.4168, 0.6552, 0.8092], ["H", "2i", 0.4436, 0.5926, 0.6368], ["H", "2i", 0.4787, 0.1331, 0.4036], ["H", "2i", 0.4487, 0.8883, 0.3499], ["C", "2i", 0.0278, 0.2213, 0.5334], ["C", "2i", 0.0704, 0.2096, 0.6714], ["C", "2i", 0.1743, 0.1932, 0.4363], ["C", "2i", 0.1788, 0.4983, 0.319], ["C", "2i", 0.2224, 0.4127, 0.0749], ["C", "2i", 0.2572, 0.1688, 0.7131], ["C", "2i", 0.2674, 0.3941, 0.226], ["C", "2i", 0.364, 0.1545, 0.4788], ["C", "2i", 0.4048, 0.1424, 0.6169], ["C", "2i", 0.4829, 0.5814, 0.7441], ["P", "2i", 0.1219, 0.2092, 0.2572], ["O", "2i", 0.1378, 0.7994, 0.7473], ["Cl", "2i", 0.3175, 0.8342, 0.0383]], "relaxed_in": "r²SCAN+rVV10", "starting_structure": "a measured one from the Crystallography Open Database"}, "ground_state": {"method": "r²SCAN+rVV10", "program": "dft", "energy_above_hull_meV_per_atom": 91, "magnetic_order": "none"}, "notes_on_the_results": {"notes": ["By Löwdin's projections in the DFT code, Au's d orbitals hold 9.66 electrons, and dxy + dx²−y² − (dxz + dyz)/2 − dz² is +0.25, with z along the axis of Vzz. These counts move charge from anions to cations, so they compare only between sites with like neighbours, and to about 0.03 electron. A positive imbalance makes Vzz more positive, but uneven p orbitals, which aren't counted, often outweigh it.", "The gradient at Au is less sure than the known error says. Those of linear gold(I) were 11 to 38% too small, and those of square-planar gold(III) up to 1.9 mm/s off, most of all where the measured one is near zero.", "Where the asymmetry is near 1, Vzz's sign and axis say little.", "The remaining notes are on the crystal's structure and ground state.", "Its volume ends 6% smaller than in the measured structure from which it began. The calculation leaves out thermal and zero-point expansion."]}, "run_times": {"this_property": ["r²SCAN+rVV10 single point with electric field gradients (58 atoms, 72 k-points): 1.9 min on 4 vCPUs (Intel Xeon).", "r²SCAN+rVV10 single point (58 atoms, 72 k-points): 26 s on 16 vCPUs (AMD EPYC).", "Together these used 14 vCPU-minutes."]}}